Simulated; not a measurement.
{"material": "amorphous Zr₉₀Hf₁₀ oxide", "family": "amorphous high-κ oxides", "design": {"base": "Zr", "second": "Hf", "second_percent": 10, "third": null, "third_percent": 0, "fourth": null, "fourth_percent": 0, "nitrogen": 0}, "nominal_atomic_percent": {"Hf": 3.33, "O": 66.67, "Zr": 30.0}, "method": "One cell of this glass, which learned potentials quenched from the melt and DFT then relaxed. One cell's values scatter about the glass's. Springs kept the hot anions from pairing. So fast a quench leaves more disorder than a real glass has, and the composition may really crystallise or unmix. VASP then calculated the cells in r²SCAN+rVV10 at one k-point, without spin. A cell counts as relaxed if no force is over 0.15 eV/Å. A learned potential proposes how the ions follow a strain or a field, and directions in which it slides are pinned. That can leave one cell's modulus a fifth too high. The moduli are Voigt's averages, an upper bound. Neighbours are counted within 1.32 times the cation's usual distance to its three nearest anions, and their means are over the cations. The mean bond length averages each kind of bond's median. The formation energy is from the elements' crystals and molecules, whose runs had their own cutoff and k-meshes, with no correction. The electrons' responses are plain r²SCAN's. The spectrum is of independent electrons on a finer mesh, with the empty bands raised by HSE06's shift. Tauc's line is fitted where α is 30,000 to 200,000 per cm, and no gap is given where it ends well below the cells' lowest transitions. The index is at 633 nm, from ε∞ in a finite field, with that spectrum's dispersion.", "check_against_measurements": {"summary": "Against measurements on dense films and bulk glasses of oxides and oxynitrides, this method's mean error, and its root-mean-square error in a change, were: density 1% low and 5% (45 cases); Young's modulus 18% low and 21% (29 cases); index 1% high and 3% (34 cases); dielectric constant κ 3% low and 37% (76 cases); Tauc gap 13% low and 23% (31 cases, and 1 with no value). Over amorphous materials of all sorts, they were 1% high and 2% for 50 bond lengths, and 1% high and 13% for 53 coordination numbers. No formation energy or thermal conductivity was compared.", "properties": {"density": {"bar": "met", "least_change_taken_as_resolved": "12%"}, "Young's modulus": {"bar": "missed, with an error in a change of 21% (23% among films), against a bar of 11% and 64% for predicting no change", "least_change_taken_as_resolved": "26%"}, "refractive index": {"bar": "missed, with an error in a change of 4.1% among films, against a bar of 3.5% and 19% for predicting no change", "least_change_taken_as_resolved": "7%"}, "dielectric constant κ": {"bar": "missed, with an error in a change of 37% (45% among films), against a bar of 15% and 90% for predicting no change", "least_change_taken_as_resolved": "57%"}, "Tauc gap": {"bar": "missed, with an error in a change of 23%, against a bar of 9% and 39% for predicting no change", "least_change_taken_as_resolved": "26%"}, "mean bond length": {"bar": "missed, with an error in a change of 2.7% among films, against a bar of 2% and 22% for predicting no change", "least_change_taken_as_resolved": "4%"}, "mean coordination number": {"bar": "missed, with an error in a change of 13% (15% among films), against a bar of 10% and 69% for predicting no change", "least_change_taken_as_resolved": "17%"}}}, "known_limit": "In the comparison with measurements, five of nine films with much La or Zr had a calculated κ of 1.6 to 1.8 times the measured one, though two of LaLuO₃ had a third too little. So a rise in κ that comes from adding either may not be real.", "atoms_in_the_cell": {"Hf": 3, "O": 66, "Zr": 30}, "density_g_per_cm3": 6.141, "youngs_modulus_gpa": 152.881, "mean_coordination": 6.848, "mean_bond_length_angstrom": 2.134, "formation_energy_ev_per_atom": -3.697, "static_dielectric_constant": 28.733, "refractive_index": 2.234, "tauc_gap_ev": 4.989, "bulk_modulus_gpa": 150.396, "shear_modulus_gpa": 57.449, "electronic_dielectric_constant": 4.817, "hse06_gap_between_levels_at_gamma_ev": 4.799, "failures": [], "structure_from_the_learned_potential": {"cubic_cell_side_angstrom": 10.562, "positions_angstrom": {"Hf": [[5.782, 10.045, 4.181], [3.333, 8.62, 6.578], [2.64, 9.757, 9.606]], "O": [[4.399, 4.087, 1.883], [10.046, 6.405, 3.768], [4.615, 0.531, 2.754], [4.392, 0.702, 5.428], [6.232, 8.314, 0.005], [10.54, 2.95, 3.931], [10.06, 10.37, 3.698], [7.98, 5.992, 5.932], [1.141, 8.307, 9.345], [8.088, 3.094, 0.189], [6.0, 1.892, 0.998], [5.146, 4.674, 5.763], [4.792, 5.91, 8.953], [7.53, 10.426, 2.953], [10.417, 4.723, 5.818], [7.899, 7.006, 8.814], [4.194, 6.804, 1.112], [4.178, 8.845, 4.694], [9.945, 6.805, 10.448], [6.992, 0.705, 5.322], [3.27, 3.2, 6.983], [2.344, 5.242, 5.362], [9.961, 1.435, 1.733], [2.734, 1.21, 9.599], [2.402, 3.422, 0.362], [1.467, 1.101, 5.356], [8.262, 3.014, 2.965], [9.841, 4.762, 1.407], [0.359, 10.452, 10.352], [10.388, 6.961, 7.26], [2.426, 9.169, 0.996], [9.34, 0.747, 6.047], [6.669, 5.237, 0.668], [2.426, 6.893, 7.279], [4.975, 7.116, 6.641], [6.207, 2.033, 7.422], [2.025, 10.001, 7.511], [4.803, 6.479, 3.527], [0.233, 2.596, 10.124], [9.421, 9.534, 7.995], [7.031, 8.273, 4.624], [5.51, 8.819, 2.376], [7.543, 4.305, 8.532], [1.603, 8.534, 5.491], [2.146, 6.911, 3.219], [2.101, 9.796, 3.348], [4.501, 10.529, 0.104], [8.489, 9.982, 0.438], [4.122, 8.858, 8.514], [2.433, 4.837, 8.766], [1.589, 4.641, 2.567], [9.646, 8.479, 5.378], [8.283, 3.205, 5.555], [7.117, 5.371, 3.384], [3.107, 3.006, 4.281], [10.448, 8.449, 1.906], [6.88, 9.049, 7.401], [8.021, 7.583, 1.968], [7.066, 0.683, 9.515], [10.094, 4.847, 8.828], [0.56, 2.761, 7.342], [1.85, 6.093, 0.29], [2.108, 1.512, 2.028], [8.795, 1.934, 8.327], [5.815, 2.823, 3.87], [4.619, 3.232, 9.819]], "Zr": [[9.165, 3.696, 7.349], [0.641, 3.103, 1.566], [8.834, 8.664, 3.415], [0.496, 6.408, 1.794], [6.536, 3.537, 2.134], [1.896, 2.843, 8.885], [3.313, 4.99, 3.472], [6.511, 2.682, 9.369], [6.349, 10.194, 0.889], [5.839, 7.703, 8.754], [5.192, 2.56, 5.715], [6.204, 6.856, 1.858], [0.751, 6.709, 5.41], [3.757, 5.294, 7.185], [0.414, 10.095, 6.204], [6.164, 6.388, 5.087], [9.746, 8.787, 9.945], [2.992, 0.933, 3.94], [1.369, 3.22, 5.519], [0.738, 10.315, 1.914], [9.183, 1.324, 10.342], [8.977, 4.561, 4.182], [8.747, 1.367, 4.115], [3.721, 5.127, 0.07], [8.543, 5.214, 10.17], [0.999, 6.354, 8.926], [7.673, 0.449, 7.316], [8.508, 7.732, 6.939], [3.435, 8.349, 2.605], [3.885, 1.83, 0.772]]}}, "structure_relaxed_by_dft": {"cubic_cell_side_angstrom": 10.538, "positions_angstrom": {"Hf": [[5.783, 10.006, 4.175], [3.333, 8.621, 6.568], [2.627, 9.747, 9.587]], "O": [[4.387, 4.057, 1.885], [10.004, 6.416, 3.744], [4.614, 0.516, 2.743], [4.383, 0.668, 5.425], [6.201, 8.294, 0.01], [0.001, 2.954, 3.901], [10.039, 10.333, 3.693], [7.972, 5.96, 5.938], [1.128, 8.296, 9.333], [8.073, 3.101, 0.182], [5.991, 1.876, 0.988], [5.13, 4.661, 5.733], [4.785, 5.897, 8.932], [7.507, 10.388, 2.941], [10.398, 4.73, 5.786], [7.903, 7.017, 8.813], [4.172, 6.781, 1.131], [4.171, 8.813, 4.677], [9.93, 6.777, 10.433], [6.981, 0.689, 5.307], [3.261, 3.185, 6.967], [2.35, 5.23, 5.361], [9.925, 1.426, 1.736], [2.703, 1.217, 9.594], [2.394, 3.426, 0.362], [1.469, 1.1, 5.339], [8.25, 2.996, 2.942], [9.803, 4.752, 1.437], [0.346, 10.436, 10.325], [10.361, 6.949, 7.25], [2.419, 9.152, 0.992], [9.326, 0.757, 6.032], [6.625, 5.222, 0.65], [2.418, 6.896, 7.264], [4.962, 7.1, 6.626], [6.187, 2.032, 7.399], [2.019, 9.995, 7.503], [4.794, 6.466, 3.527], [0.23, 2.595, 10.111], [9.392, 9.512, 7.971], [7.026, 8.236, 4.603], [5.5, 8.792, 2.372], [7.513, 4.312, 8.509], [1.616, 8.527, 5.484], [2.13, 6.898, 3.242], [2.093, 9.766, 3.343], [4.483, 10.51, 0.091], [8.462, 9.964, 0.447], [4.106, 8.828, 8.507], [2.432, 4.835, 8.741], [1.594, 4.628, 2.568], [9.639, 8.438, 5.361], [8.274, 3.189, 5.516], [7.1, 5.35, 3.37], [3.126, 2.988, 4.283], [10.428, 8.43, 1.884], [6.854, 9.035, 7.377], [8.019, 7.546, 1.93], [7.057, 0.676, 9.476], [10.075, 4.827, 8.818], [0.546, 2.76, 7.317], [1.853, 6.078, 0.292], [2.101, 1.506, 2.027], [8.763, 1.965, 8.305], [5.812, 2.791, 3.866], [4.604, 3.225, 9.787]], "Zr": [[9.131, 3.727, 7.312], [0.634, 3.096, 1.578], [8.836, 8.619, 3.392], [0.501, 6.395, 1.787], [6.513, 3.518, 2.135], [1.882, 2.848, 8.863], [3.314, 4.978, 3.473], [6.494, 2.676, 9.341], [6.334, 10.174, 0.899], [5.824, 7.686, 8.733], [5.157, 2.548, 5.709], [6.192, 6.838, 1.857], [0.753, 6.708, 5.393], [3.747, 5.294, 7.167], [0.411, 10.079, 6.188], [6.157, 6.358, 5.08], [9.704, 8.756, 9.93], [2.988, 0.92, 3.933], [1.371, 3.214, 5.506], [0.736, 10.295, 1.906], [9.166, 1.329, 10.311], [8.973, 4.547, 4.138], [8.703, 1.359, 4.1], [3.723, 5.109, 0.067], [8.514, 5.204, 10.157], [0.996, 6.345, 8.905], [7.661, 0.452, 7.302], [8.49, 7.721, 6.923], [3.429, 8.325, 2.602], [3.868, 1.826, 0.774]]}}, "run_times": ["melt and quench on the learned potential PET-MAD-S 1.6 (with VASP's single points, to correct its pressure), 6 runs (99 to 102 atoms): 4,714 to 11,367 s each on 4 vCPUs (AMD EPYC).", "r²SCAN+rVV10 relaxation in VASP, 6 runs (99 to 102 atoms): 262 to 916 s each on 16 vCPUs (AMD EPYC, Intel Xeon).", "r²SCAN response to a field in VASP, 4 runs (99 to 102 atoms): 1,298 to 2,363 s each on 16 vCPUs (AMD EPYC, Intel Xeon).", "r²SCAN+rVV10 force constants in VASP, 4 runs (99 to 102 atoms): 503 to 746 s each on 16 vCPUs (AMD EPYC).", "r²SCAN+rVV10 elastic constants in VASP, 6 runs (99 to 102 atoms): 731 to 1,259 s each on 16 vCPUs (AMD EPYC, Intel Xeon).", "HSE06 levels in VASP, 4 runs (99 to 102 atoms): 196 to 412 s each on 16 vCPUs (AMD EPYC, Intel Xeon).", "r²SCAN optical spectrum in VASP, 4 runs (99 to 102 atoms): 774 to 1,554 s each on 16 vCPUs (AMD EPYC, Intel Xeon)."]}